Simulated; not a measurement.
{"formula": "TiRuIrIn", "space_group": "F-43m", "property": "Bader charges", "method": {"name": "r²SCAN, with Bader's analysis of the density", "program": "our DFT code", "known_error": "In our tests on over 100 crystals, our DFT code's and VASP's mean charges of an element differed by 0.01 e in the median, and by about 0.3 e at most, in perchlorates, where our DFT code's match a calculation with all the electrons."}, "notes": ["A Bader charge is not an oxidation state: in a salt it's usually smaller, and in an alloy it also counts how the atoms share the space.", "Our own script averages the atoms' charges, and gives any maximum of the density on a bond between two like atoms of a non-metal or metalloid to those atoms.", "Electrons between the atoms, as in an electride, count as an atom's unless the density has a maximum there.", "The values leave out spin–orbit coupling."], "caution": "The crystal's structure or ground state is in some doubt; see the notes after the results.", "structure": {"cell": {"a": 6.279}, "sites": [["Ti", "4a", 0, 0, 0], ["Ru", "4c", 0.25, 0.25, 0.25], ["Ir", "4d", 0.75, 0.75, 0.75], ["In", "4b", 0.5, 0.5, 0.5]], "relaxed_in": "r²SCAN", "starting_structure": "a calculated one from the Alexandria database"}, "values": {"mean_charges_e": {"Ti": 1.55, "Ru": -0.74, "Ir": -1.44, "In": 0.63}, "mean_basin_volumes_Å3": {"Ti": 9.2, "Ru": 17.9, "Ir": 21.0, "In": 13.9}}, "ground_state": {"method": "r²SCAN", "program": "our DFT code", "energy_above_hull_meV_per_atom": 0, "magnetic_order": "none"}, "notes_on_the_results": {"notes": ["The remaining notes are on the crystal's structure and ground state.", "The ground state's bands, in r²SCAN, touch or overlap only slightly, and that functional can close a real gap."]}, "run_times": {"this_property": ["Our DFT code, r²SCAN single point with Bader charges (4 atoms, 15×15×15 k-mesh): 13 s on 4 vCPUs (AMD EPYC)."]}}